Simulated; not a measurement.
{"formula": "Ni2Pt", "space_group": "C2/m", "property": "relaxed structure and formation energy", "method": {"name": "r²SCAN", "program": "dft", "known_error": "On magnetic metals in our tests, it missed measured formation enthalpies by 0.08 eV per atom and volumes by 2% on average. Its competing phases and elements may have used any of our builds. Put on one zero, their energies agreed within 0.13 meV per atom in nine of ten, but about one magnetic run in fifty ended in another state."}, "notes": ["A learned potential took the relaxation's first steps, and DFT finished it. No distortion of lower symmetry was looked for, except any that an order of spins or orbitals brings, so the crystal may be unstable against one.", "The values with spin–orbit coupling rest on a further run, with no atom moved and the spins started along c. All the others leave it out.", "The hull is built from a list of measured and predicted phases of these elements, in the same method. Most of those were relaxed by a learned potential and then loosely by DFT, which in a few left the potential's cell as it was.", "In our tests the cohesive energies of 22 transition metals missed by 0.4 eV per atom on average, and a compound carries its elements' errors in proportion.", "The states at the Fermi level are averaged over about 0.1 eV.", "A label such as Ni1 counts that element's sites, in the structure's order.", "The formation energy is relative to ferromagnetic fcc Ni and fcc Pt.", "r²SCAN can give a metal moments that are too large, or that the real one lacks, and can choose the wrong order."], "structure": {"cell": {"a": 7.273, "b": 7.377, "c": 5.837, "beta": 108.65}, "sites": [["Ni", "4i", 0.0758, 0, 0.3348], ["Ni", "4i", 0.2492, 0, -0.0044], ["Ni", "8j", 0.1639, 0.2491, 0.663], ["Pt", "4g", 0, 0.2398, 0], ["Pt", "4i", 0.4056, 0, 0.658]], "relaxed_in": "r²SCAN", "before_relaxation": {"source": "a calculated one from the Alexandria database", "space_group": "C2/m", "cell": {"a": 7.348, "b": 7.444, "c": 5.874, "beta": 108.57}, "sites": [["Ni", "4i", 0.0781, 0, 0.337], ["Ni", "4i", 0.2511, 0, 0.0012], ["Ni", "8j", 0.164, 0.2488, 0.6631], ["Pt", "4g", 0, 0.2383, 0], ["Pt", "4i", 0.4077, 0, 0.6614]]}}, "values": {"formation_energy_eV_per_atom": -0.085, "energy_above_hull_meV_per_atom": 19, "cohesive_energy_eV_per_atom": 5.08, "band_gap_eV": 0.0, "states_at_fermi_level_per_eV_per_atom": 1.01, "unenhanced_sommerfeld_coefficient_mJ_per_K2_per_mol_of_atoms": 2.38, "density_g_per_cm3": 13.99, "volume_Å3_per_atom": 12.36, "magnetic_order": "ferromagnetic", "kind_of_order_is_decided_in_this_method": true, "net_moment_μB_per_formula_unit": 1.97, "formation_energy_with_spin_orbit_eV_per_atom": -0.082, "band_gap_with_spin_orbit_eV": 0.0, "states_at_fermi_level_with_spin_orbit_per_eV_per_atom": 1.04, "dimensions_of_bonding": 3, "is_polar": false, "nearest_neighbours_Å": {"Ni–Ni": 2.51, "Ni–Pt": 2.53}, "neighbours": {"Ni1": "9 Ni at 2.51 to 2.67 Å and 3 Pt (1 at 2.53 and 2 at 2.56 Å) [cuboctahedron]", "Ni2": "6 Ni at 2.53 to 2.67 Å and 6 Pt at 2.54 to 2.67 Å [cuboctahedron]", "Ni3": "7 Ni at 2.53 to 2.65 Å and 5 Pt at 2.55 to 2.63 Å [cuboctahedron]", "Pt1": "10 Ni at 2.54 to 2.64 Å and 2 Pt at 2.70 Å [cuboctahedron]", "Pt2": "9 Ni at 2.53 to 2.67 Å and 3 Pt (1 at 2.63 and 2 at 2.70 Å) [cuboctahedron]"}, "lowest_mixture_of_other_formulas": [{"formula": "Ni3Pt", "space_group": "Pm-3m", "share_of_atoms": 0.667, "formation_energy_eV_per_atom": -0.09, "structure_is_from": "the Materials Project"}, {"formula": "NiPt", "space_group": "P4/mmm", "share_of_atoms": 0.333, "formation_energy_eV_per_atom": -0.132, "structure_is_from": "the Materials Project"}], "energy_above_that_mixture_meV_per_atom": 19}, "notes_on_the_results": {"notes": ["Another structure of this formula, one from Alexandria in space group Cmcm, lies 12 meV per atom below the crystal. That structure has a formation energy of −0.097 eV per atom and 12.3 Å³ per atom, and is listed with 6 atoms in its primitive cell. On its own mesh of k-points, that structure's gap is zero in r²SCAN."]}, "run_times": {"relaxation_and_ground_state": ["The learned potential PET-OMat, first guess at the structure, which DFT may not use (12 atoms): 8 s on 4 vCPUs (AMD EPYC).", "r²SCAN single point, 2 runs (12 atoms): 25 s (288 k-points, light settings) and 31 s (75 k-points, spin-polarised) on 4 vCPUs (Intel Xeon).", "r²SCAN single point, 43 runs (spin-polarised): from 9 s (12 atoms, 288 k-points, light settings) to 2.0 min (24 atoms, 320 k-points) on 16 vCPUs, summing to 19 min.", "r²SCAN relaxation, 3 runs (spin-polarised): from 25 s (12 atoms, 245 k-points, 5 steps) to 58 s (24 atoms, 140 k-points, 5 steps) on 16 vCPUs (AMD EPYC), summing to 2.1 min.", "r²SCAN single point, 2 runs (12 atoms, 288 k-points, spin-polarised, light settings): 3.9 to 5.8 min each on 16 vCPUs (AMD EPYC).", "r²SCAN single point (12 atoms, 288 k-points, spin-polarised, light settings): 2.9 min on 32 vCPUs (AMD EPYC).", "r²SCAN single point, with its SCF unconverged (12 atoms, 288 k-points, spin-polarised, light settings): 7.4 min on 16 vCPUs (AMD EPYC).", "r²SCAN single point with band energies (12 atoms, 640 k-points, bands at 374 k-points, spin-polarised): 52 s on 16 vCPUs (AMD EPYC).", "r²SCAN single point with density of states (12 atoms, 147 k-points, 1,176-point k-mesh for the density of states, spin-polarised): 70 s on 16 vCPUs (Intel Xeon).", "r²SCAN+SOC single point with density of states (12 atoms, 147 k-points, 1,176-point k-mesh for the density of states): 76 s on 16 vCPUs (AMD EPYC).", "Together these used 13 vCPU-hours."]}}